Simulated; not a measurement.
{"formula": "Cu2MgSiS4", "space_group": "I-42m", "property": "point defect", "of": {"defect": "Mn on Mg's site"}, "method": {"name": "r²SCAN supercell at one k-point, searched from several starting structures in PBEsol, corrected for its size, and set against HSE06's band edges", "program": "VASP 6.6.1, with our DFT code for the band edges and the permittivity, and pydefect 0.10.1 for the correction", "known_error": "Twenty-nine levels of Ti to Cu, nearly all in tetrahedral semiconductors, were 0.2 eV from measured ones on average, but both in gaps of over 3.5 eV were 0.8 too high; formation energies were 0.5 eV off for Schottky and Frenkel pairs, nearly all in halides, and a like calculation of neutral oxygen vacancies was 0.8 eV off."}, "notes": ["Where Mn has a partly filled d or f shell, its levels are less sure, since r²SCAN misplaces such a shell.", "The remaining notes are on the crystal's structure and ground state.", "r²SCAN puts Cu's and Ag's filled d levels too high, so such a compound's gap is typically 0.6 to 1.1 eV too narrow, and can close."], "caution": "Some of these results are doubtful; see the notes after them.", "values": {"host_band_gap_eV": 2.98, "stable_charges": [0, -1], "transition_levels": [{"charges": "0/-1", "above_valence_band_eV": 2.94, "below_conduction_band_eV": 0.04}], "formation_energy_with_fermi_level_at_valence_band_top_eV": {"0": -0.01, "-1": 2.93, "-2": 6.74}, "formation_energy_with_fermi_level_in_mid_gap_eV": -0.01, "growth_for_these_energies": {"favours_the_defect": "most", "chemical_potentials_from_elements_at_0_K_eV": {"Mn": -1.42, "Mg": -2.5}, "in_equilibrium_with": ["elemental Cu", "solid Cu₃SiS₄ from Alexandria", "solid Mg₂SiS₄ from the Materials Project", "solid Cu₂MnSiS₄ from the Materials Project"]}, "unpaired_electrons": {"0": 5, "-1": 4}}, "structure": {"cell": {"a": 5.391, "c": 10.228}, "sites": [["Cu", "4d", 0, 0.5, 0.25], ["Mg", "2a", 0, 0, 0], ["Si", "2b", 0, 0, 0.5], ["S", "8i", 0.2249, 0.2249, 0.3742]], "relaxed_in": "r²SCAN", "starting_structure": "a calculated one from the Open Quantum Materials Database"}, "ground_state": {"method": "r²SCAN", "program": "our DFT code", "energy_above_hull_meV_per_atom": 3, "magnetic_order": "none"}, "notes_on_the_results": {"notes": ["Charges from +3 to −3 were calculated, in a supercell of 48 atoms whose images lie 9.9 Å apart. There, at one mean-value k-point, away from Γ, VASP relaxed 35 defect structures with PBEsol, and then, with r²SCAN, the best at each charge that the defect held. A relaxation stops, often at its first step in the second functional, once it is predicted to gain under 4 meV more in the first or 8 meV in the second, and that gain is counted. One that runs out of steps may have up to 50 meV left. The size correction (after Kumagai and Oba) uses a static permittivity of 8.2.", "Aligned by the mean electrostatic potential, HSE06's valence-band top lies 0.78 eV below r²SCAN's, and its conduction-band bottom 0.07 eV above r²SCAN's, whose gap is 2.13 eV with the supercell's settings. Unless it is said below, a deep level stays put while those edges move, so its depth changes by that edge's shift.", "At a charge of 0, with five unpaired electrons and 95% of the atoms' spin on one Mn, it has 4 S at 2.45 Å, where Mg had 4 S at 2.46 Å. At a charge of −1, with four unpaired electrons and 96% of the atoms' spin on one Mn, it has 4 S at 2.40 Å, where Mg had 4 S at 2.46 Å.", "These energies put the crystal 3 meV per atom above its competing phases of other formulas, which is within the functional's error, so it is taken as level with them, which narrows the chemical potentials' range or fixes them.", "These numbers aren't settled, and are only for information. With the Fermi level at the valence-band top, the formation energy came out at 1.81 eV at a charge of +3.", "With the Fermi level at the valence-band top, the formation energy is 1.68 eV at a charge of +1 and 10.77 eV at −3. By these runs those charges are never stable, and in a larger cell the defect may not keep them.", "Elemental Mn is taken as antiferromagnetic, body-centred cubic δ-Mn. That came out below α-Mn, the real form at room temperature, in the collinear magnetic orders that we calculated. With the Fermi level less than 0.05 eV below the conduction-band bottom its energy is below zero, so it would form until it had pushed the Fermi level back. When neutral it costs about nothing, so it mixes freely with the host.", "At a charge of −2, where it isn't stable, the last carriers may be the band's own, which only so small a cell holds near the defect. The level (0/−1) lies inside r²SCAN's own conduction band, and would leave the gap if it moved with that edge to HSE06's. The level (0/−1) lies so near the conduction-band bottom that the charge −1 may not be stable. Only the nearest neighbours are listed, so longer bonds may be left out. HSE06 often makes so wide a gap too narrow, by a few tenths of an eV or, in the widest, by over 2 eV, so levels may lie further from one edge or both than is given, and one just inside the true gap may be missed. The edges' error also passes into the formation energies of charged states, and of those with a shallow or localised carrier."]}, "run_times": {"this_property": ["Our DFT code, r²SCAN single point (8 atoms, 75 k-points): 7 s on 4 vCPUs (Intel Xeon).", "Our DFT code, HSE06 single point with band energies (8 atoms, 75 k-points, bands at 4 k-points): 22 s on 16 vCPUs (Intel Xeon).", "Our DFT code, r²SCAN single point with band energies (8 atoms, 147 k-points, bands at 4 k-points): 7 s on 4 vCPUs (Intel Xeon).", "Our DFT code, r²SCAN DFPT Γ-point phonons, permittivity and Born charges with their ground state (8 atoms, 5×5×5 k-mesh, further k-points of its own for the field's response): 21 s on 16 vCPUs (AMD EPYC).", "pydefect, finite-size charge corrections, 40 runs: 2 to 3 s each on 4 vCPUs, summing to 90 s.", "Its runs, timed or not, include those on the perfect crystal, and any on an element, but not those behind its hull of competing phases."]}}